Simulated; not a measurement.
{"reaction": "[Ni(H₂O)₆]²⁺ + CH₄N₂S ⇌ [Ni(CH₄N₂S)(H₂O)₅]²⁺ + H₂O", "what": "Binding of CH₄N₂S, to give Ni(II) with 1 × thiourea, at a net charge of +2", "ligand": {"name": "thiourea", "as_a_neutral_molecule": "CH₄N₂S", "SMILES_without_its_movable_protons,_and_with_its_donors_numbered": "NC(N)=[S:1]"}, "about": "An equilibrium in water at 25 °C and infinite dilution, of the sort that decides what wet etches, cleans and polishes dissolve and keep in solution. A complex here has one central atom, and is given in its lowest form found, with whatever number of bound waters that has. Ions and ligands are crossed to fill series, so many of these species would really precipitate, polymerise or react further, or form too slowly to be seen, and none of that is considered.", "series": ["Binding of CH₄N₂S, to give M(II) with 1 × thiourea, at a net charge of +2", "Binding of L, with a charge of 0, to give Ni(II) with 1 × L, at a net charge of +2", "Binding of CH₄N₂S, to give Ni(II) with n × thiourea, at a net charge of +2"], "method": {"solvent": "There are two models of the water, both inside a continuum. The fuller one gives each solute 12 explicit outer waters, beyond any that are bound to its centre. The other has no outer waters. The continuum has no hydrogen bonds, and hydrates small or highly charged ions too weakly, so without outer waters a reaction that neutralises charge is often too favourable by many powers of ten.", "structures": "The learned potential OrbMol-v2, with a cheap continuum and corrections from DFT, searched the number of bound waters, the donors, the protons' places, the shape and the conformation. The lowest forms were then relaxed in B3LYP-D4 by PySCF, in C-PCM water with SMD's radii, with def2-SVP on H to F, def2-TZVP on heavier atoms (less the main groups' f functions), and diffuse functions on N, chalcogens and halogens. They were ranked by their free energy in ωB97M-V, the main method, less 8 kJ/mol for each bound water, which is our estimate of its gain from outer waters. The lowest was given outer waters, as were any close second and any likely form with one or two more bound waters, which may last only among outer ones. The lowest of those was then taken, by that method and the potential's vibrations, or by DFT's own where those were in doubt. It's used in every method. The model with no outer waters uses the form from which that cluster was begun, which needn't be its own lowest. Except under its clusters, a species is described below as it is with no outer waters.", "outer_waters": "The learned potential searched about 250 arrangements of the outer waters on that form, and B3LYP-D4 relaxed the whole of the likeliest cluster in which the solute keeps its protons and ligands. Its vibrations are from one-sided differences of DFT's forces, less the potential's estimate of their anharmonic error. A solute X has the chemical potential of X(H₂O)₁₂, less that of (H₂O)₁₂ at a twelfth of the liquid's concentration. One minimum so stands for the liquid's many arrangements. Bound waters may come off as it relaxes, which leaves more than 12 outer ones, and those further ones are subtracted at water's own chemical potential. The solute's conformation isn't searched again among the waters, so it may keep an inner hydrogen bond that they would really open. A free ligand, or an ion with only water's ligands, usually has the mean of two or three independent searches. Any CCSD(T) value with outer waters is ωB97M-V's, plus what CCSD(T) changes in the reaction without them, in which each proton is for this counted as H₃O⁺ less H₂O. There is none if a species has another form among the waters.", "free_energies": "All methods share the terms for nuclear motion: a rigid rotor with B3LYP-D4's unscaled harmonic vibrations, from differences of its forces, with Grimme's free-rotor entropy for modes under about 100 cm⁻¹. Small imaginary wavenumbers, which waters' nearly free turns often give, count as real. The terms include the spin's multiplicity and the symmetry number, which for a complex and its clusters is that of its donors on the nearest ideal polyhedron, halved if it's chiral and its ligand isn't. A linear complex has the whole molecule's, if that is larger. Other forms, conformers and orbital degeneracy aren't counted. Solutes are at 1 mol/L, and water is the pure liquid.", "energies": "Final energies are single points by PySCF, in the def2-TZVPD basis with density fitting, in SMD's continuum of water at 25 °C, with SMD18's radii for Br and I and at least 2 Å for each metal. Elements past Kr have def2's scalar-relativistic core potentials, and there is no other relativity, no spin–orbit coupling and no counterpoise correction. The second continuum is C-PCM, with 1.2 times the van der Waals radii (1.32 Å for H, and at least 2.4 Å for metals) and no surface tensions. The values in a vacuum are on the same structures. There most ions with two or more negative charges don't bind their last electrons, which only the basis holds in. Open shells are unrestricted. Several fillings of the centre's open shell were tried where its levels lie close.", "water": "With outer waters, a water molecule's chemical potential is the step from (H₂O)₁₂ to (H₂O)₁₃, by the means of about 16 searches of each. Without them, it's that of one molecule in the continuum, at 55.34 mol/L.", "properties": "Charges, spins and Wiberg's bond orders are of ωB97M-V's orbitals in SMD, in intrinsic atomic orbitals that are built on the free atoms' Hartree–Fock orbitals. The frontier levels are that calculation's too, where the lowest empty one is often a diffuse state, and the dipole is about the centre of mass.", "tests": "Of 464 species that were searched again with twice the starts, 13 came out over 14 kJ/mol lower with outer waters, which is 2.5 powers of ten in a constant, and 13 as much higher. The largest fall was 25 kJ/mol. Of 925 searches of outer waters on ions that had several, 1 ended over 25 kJ/mol above their middle one, or the lower of two. Such a stray is left out, but wouldn't be noticed in a complex with a ligand, which nearly always has only one. In 189 reactions with no outer waters, ωB97M-V/def2-QZVPPD was 2.9 kJ/mol from the main method on average (4.2% of their free energies' mean size). In 189 reactions with no outer waters, ωB97M-V by Psi4 was 0.9 kJ/mol from the main method on average (1.3% of their free energies' mean size).", "runs": "The runs below include those on rival forms, whose warnings needn't apply to the forms that are used."}, "doubts": ["Some of these results are doubtful; see the notes after them."], "results": [{"model": "with 12 outer waters", "equation": "[Ni(H₂O)₆]²⁺ + CH₄N₂S ⇌ [Ni(CH₄N₂S)(H₂O)₅]²⁺ + H₂O", "known_error": "Against 553 binding constants that were measured, or follow from measured constants, ωB97M-V's values with 12 outer waters were 2.5 powers of ten off on average (50% of their mean size), with a mean error of +1.8. The other methods' average misses were: PBE0-D3(BJ) 3.3, r²SCAN-D4 2.9, CCSD(T) 2.5 (on 131). Between like-charged cases that differ only in the ion or the ligand, the 2741 changes were off by 67% of their measured mean size, and 92% of the 1754 of a power of ten or more had the right sign. Within one oxidation state, the 2708 changes were off by 67% of their measured mean size, and 92% of the 1736 of a power of ten or more had the right sign. The check of ωB97M-V, whose marks were 2 powers of ten, 50% and 85%, was missed. For the 270 with a ligand that we class, like this one, as binding by one donor, the mean error was +0.3, with a standard deviation of 1.9. For the 78 with this case's charges, the mean error was +2.4, with a standard deviation of 1.8. For the 43 with this ion, the mean error was +3.4, with a standard deviation of 2.5. Too few have this ligand to give an error for those.", "scatter": "Independent searches of one solute's outer waters scatter by about 6 kJ/mol, which here is a standard deviation of about 1.3 in the value.", "log₁₀ K of binding": {"ωB97M-V": 1.5, "PBE0-D3(BJ)": 2.8, "r²SCAN-D4": 2.5}, "agreement": "The 3 methods agree in sign, and span 1.3, or 87% of ωB97M-V's value. They share the structures and the model of the water, whose errors aren't in that spread."}, {"model": "with no outer waters", "equation": "[Ni(H₂O)₆]²⁺ + CH₄N₂S ⇌ [Ni(CH₄N₂S)(H₂O)₅]²⁺ + H₂O", "known_error": "Against 553 binding constants that were measured, or follow from measured constants, ωB97M-V's values with no outer waters were 9.3 powers of ten off on average (185% of their mean size), with a mean error of +9.3. The other methods' average misses were: PBE0-D3(BJ) 10.0, r²SCAN-D4 10.1, LC-ωPBE-D3(BJ) 10.4, CCSD(T) 9.1 (on 188). Between like-charged cases that differ only in the ion or the ligand, the 2741 changes were off by 121% of their measured mean size, and 93% of the 1754 of a power of ten or more had the right sign. Within one oxidation state, the 2708 changes were off by 120% of their measured mean size, and 93% of the 1736 of a power of ten or more had the right sign. The check of ωB97M-V, whose marks were 2 powers of ten, 50% and 85%, was missed. For the 270 with a ligand that we class, like this one, as binding by one donor, the mean error was +6.9, with a standard deviation of 5.1. For the 78 with this case's charges, the mean error was +4.3, with a standard deviation of 3.5. For the 43 with this ion, the mean error was +9.3, with a standard deviation of 5.4. Too few have this ligand to give an error for those.", "log₁₀ K of binding": {"ωB97M-V": 0.7, "PBE0-D3(BJ)": 1.9, "r²SCAN-D4": 1.7, "LC-ωPBE-D3(BJ)": 2.5}, "agreement": "The 4 methods agree in sign, and span 1.8. They share the structures and the model of the water, whose errors aren't in that spread.", "in_another_continuum": {"ωB97M-V in C-PCM": 0.7}}], "free_energy's_parts_kJ_per_mol": {"ωB97M-V energy in a vacuum": -125.9, "ωB97M-V SMD solvation": 103.7, "B3LYP-D4 nuclear motion, with spin and symmetry": 18.5, "total with no outer waters": -3.7, "ωB97M-V change to the model with outer waters": -5.0, "total with 12 outer waters": -8.8}, "species": [{"species": "[Ni(H₂O)₆]²⁺", "spin": "triplet", "spins_tried": ["triplet"], "ωB97M-V_⟨S²⟩": 2.003, "coordination_number": 6, "shape": "octahedral", "bonds_to_the_centre": [{"donor": "H₂O", "B3LYP-D4_lengths_Å": [2.083, 2.084, 2.085, 2.086, 2.086, 2.088], "ωB97M-V_bond_orders": [0.17, 0.17, 0.17, 0.17, 0.17, 0.16]}], "ωB97M-V_charges_e": {"Ni": 1.42, "H₂O, on average": 0.1}, "ωB97M-V_spin_on_the_centre": 1.78, "most_positive_proton": {"on": "O", "ωB97M-V_charge_e": 0.436, "B3LYP-D4_bond_length_Å": 0.972}, "ωB97M-V_levels_eV": {"highest filled": -11.33, "lowest empty": 0.349}, "ωB97M-V_dipole_D": 3.65, "ωB97M-V_SMD_solvation_energy_kJ_per_mol": -916.6, "B3LYP-D4_zero_point_energy_kJ_per_mol": 390.5, "B3LYP-D4_symmetric_stretch_of_the_bonds_to_the_centre_cm⁻¹": 361, "symmetry_number": 24, "searched": {"relaxations by the learned potential": 264, "constitutions ranked by DFT": 7, "forms that DFT began to relax": 5}, "its_clusters_with_outer_waters": [{"hydrogen_bonds_given_to_the_outer_waters": 12, "hydrogen_bonds_taken_from_them": 6, "ωB97M-V_charge_on_them_e": 0.51, "B3LYP-D4_bonds_to_the_centre_Å": {"H₂O": [2.1, 2.103, 2.104, 2.112, 2.113, 2.114]}, "ωB97M-V_chemical_potential_less_that_with_no_outer_waters_kJ_per_mol": -19.2}, {"hydrogen_bonds_given_to_the_outer_waters": 12, "hydrogen_bonds_taken_from_them": 5, "ωB97M-V_charge_on_them_e": 0.55, "B3LYP-D4_bonds_to_the_centre_Å": {"H₂O": [2.098, 2.099, 2.101, 2.102, 2.119, 2.124]}, "ωB97M-V_chemical_potential_less_that_with_no_outer_waters_kJ_per_mol": -19.9}, {"hydrogen_bonds_given_to_the_outer_waters": 12, "hydrogen_bonds_taken_from_them": 5, "ωB97M-V_charge_on_them_e": 0.56, "B3LYP-D4_bonds_to_the_centre_Å": {"H₂O": [2.079, 2.094, 2.108, 2.108, 2.121, 2.14]}, "ωB97M-V_chemical_potential_less_that_with_no_outer_waters_kJ_per_mol": -19.3}]}, {"species": "CH₄N₂S", "spin": "singlet", "most_positive_proton": {"on": "N", "ωB97M-V_charge_e": 0.351, "B3LYP-D4_bond_length_Å": 1.014}, "ωB97M-V_most_negative_donor's_charge_e": -0.47, "ωB97M-V_levels_eV": {"highest filled": -8.419, "lowest empty": 1.038}, "ωB97M-V_dipole_D": 8.15, "ωB97M-V_SMD_solvation_energy_kJ_per_mol": -62.2, "B3LYP-D4_zero_point_energy_kJ_per_mol": 157.9, "symmetry_number": 2, "searched": {"relaxations by the learned potential": 88, "constitutions ranked by DFT": 1, "forms that DFT began to relax": 2}, "its_clusters_with_outer_waters": [{"hydrogen_bonds_given_to_the_outer_waters": 1, "hydrogen_bonds_taken_from_them": 2, "ωB97M-V_charge_on_them_e": -0.07, "ωB97M-V_chemical_potential_less_that_with_no_outer_waters_kJ_per_mol": 8.3}, {"hydrogen_bonds_given_to_the_outer_waters": 2, "hydrogen_bonds_taken_from_them": 2, "ωB97M-V_charge_on_them_e": -0.05, "ωB97M-V_chemical_potential_less_that_with_no_outer_waters_kJ_per_mol": 14.5}, {"hydrogen_bonds_given_to_the_outer_waters": 3, "hydrogen_bonds_taken_from_them": 3, "ωB97M-V_charge_on_them_e": -0.05, "ωB97M-V_chemical_potential_less_that_with_no_outer_waters_kJ_per_mol": 12.9}]}, {"species": "[Ni(CH₄N₂S)(H₂O)₅]²⁺", "spin": "triplet", "spins_tried": ["triplet"], "ωB97M-V_⟨S²⟩": 2.004, "coordination_number": 6, "shape": "octahedral", "opposite_each_other": ["H₂O and H₂O", "H₂O and H₂O", "H₂O and S of CH₄N₂S"], "bonds_to_the_centre": [{"donor": "S of CH₄N₂S", "B3LYP-D4_lengths_Å": [2.42], "ωB97M-V_bond_orders": [0.31]}, {"donor": "H₂O", "B3LYP-D4_lengths_Å": [2.095, 2.098, 2.104, 2.111, 2.117], "ωB97M-V_bond_orders": [0.16, 0.16, 0.16, 0.15, 0.14]}], "ωB97M-V_charges_e": {"Ni": 1.34, "CH₄N₂S": 0.16, "H₂O, on average": 0.1}, "ωB97M-V_spin_on_the_centre": 1.75, "most_positive_proton": {"on": "O", "ωB97M-V_charge_e": 0.439, "B3LYP-D4_bond_length_Å": 0.972}, "ωB97M-V_levels_eV": {"highest filled": -9.17, "lowest empty": 0.379}, "ωB97M-V_dipole_D": 7.33, "ωB97M-V_SMD_solvation_energy_kJ_per_mol": -844.3, "B3LYP-D4_zero_point_energy_kJ_per_mol": 491.0, "symmetry_number": 4, "searched": {"relaxations by the learned potential": 132, "constitutions ranked by DFT": 6, "forms that DFT began to relax": 6}, "B3LYP-D4_harmonic_wavenumbers_cm⁻¹": "32 51 59 90 102 114 126 134 138 141 147 153 166 174 182 190 220 260 265 286 332 340 342 348 427 446 452 457 464 480 492 499 508 584 593 602 615 631 689 718 726 1058 1107 1394 1510 1576 1578 1584 1584 1594 1601 1621 3444 3544 3611 3677 3739 3744 3745 3748 3752 3814 3818 3819 3822 3827", "B3LYP-D4_atoms_Å": "Ni 0.000 0.000 0.000; N 2.971 -3.585 0.388; C 1.974 -2.726 0.623; N 1.608 -2.489 1.881; S 1.198 -1.974 -0.725; H 3.293 -3.754 -0.559; H 3.423 -4.091 1.148; H 0.794 -1.903 2.077; H 2.083 -2.947 2.656; O -0.744 -0.811 1.801; O -1.099 1.755 0.441; O 1.609 0.781 1.090; O 0.623 1.042 -1.718; O -1.696 -0.640 -1.057; H -1.573 -1.306 1.696; H -0.913 -0.159 2.502; H -0.699 2.561 0.076; H -1.227 1.937 1.387; H 1.656 1.750 1.046; H 2.484 0.471 0.804; H 1.560 0.939 -1.952; H 0.129 0.819 -2.524; H -1.928 -1.575 -0.937; H -2.495 -0.142 -0.816", "its_clusters_with_outer_waters": [{"hydrogen_bonds_given_to_the_outer_waters": 9, "hydrogen_bonds_taken_from_them": 3, "ωB97M-V_charge_on_them_e": 0.46, "B3LYP-D4_bonds_to_the_centre_Å": {"S of CH₄N₂S": [2.468], "H₂O": [2.075, 2.082, 2.11, 2.115, 2.139]}, "ωB97M-V_chemical_potential_less_that_with_no_outer_waters_kJ_per_mol": -21.6}], "the_first_cluster's_B3LYP-D4_atoms_Å": "Ni 0.000 0.000 0.000; N 2.855 -3.754 0.345; C 1.906 -2.849 0.614; N 1.639 -2.547 1.880; S 1.054 -2.119 -0.701; H 3.078 -3.996 -0.615; H 3.349 -4.239 1.091; H 0.897 -1.873 2.098; H 2.152 -2.989 2.640; O -0.541 -0.762 1.892; O -1.013 1.792 0.482; O 1.731 0.787 0.849; O 0.501 0.696 -1.889; O -1.885 -0.657 -0.768; H -1.313 -1.370 1.802; H -0.799 -0.033 2.510; H -0.520 2.615 0.242; H -1.118 1.841 1.459; H 1.588 1.683 1.216; H 2.472 0.923 0.194; H 0.910 1.580 -2.046; H -0.150 0.504 -2.600; H -2.229 -1.389 -0.192; H -2.497 0.083 -0.626; O 0.491 4.026 0.006; H 0.102 4.911 0.070; H 1.090 3.919 0.791; O -1.042 1.504 3.249; H -0.205 1.723 3.730; H -1.765 1.622 3.883; O 3.716 1.364 -0.859; H 3.193 1.998 -1.398; H 3.809 0.545 -1.404; O 2.118 3.453 2.044; H 1.845 3.098 2.918; H 3.047 3.146 1.915; O 3.784 -1.042 -2.171; H 2.943 -1.410 -1.820; H 3.649 -0.989 -3.130; O 1.399 2.028 4.319; H 1.564 2.263 5.245; H 2.043 1.314 4.091; O 4.617 2.252 1.664; H 4.432 1.926 0.757; H 4.345 1.511 2.241; O -5.068 -2.317 2.175; H -5.079 -1.930 3.065; H -5.667 -1.754 1.658; O 1.867 3.033 -2.083; H 1.390 3.554 -1.388; H 1.909 3.593 -2.872; O 3.146 0.261 3.172; H 3.325 -0.652 3.440; H 2.618 0.202 2.343; O -1.414 -0.415 -3.510; H -2.113 0.112 -3.925; H -1.770 -0.663 -2.630; O -2.559 -2.442 1.132; H -3.475 -2.407 1.509; H -2.341 -3.381 1.030"}], "notes_on_the_results": {"doubts": ["CH₄N₂S: In a cluster with outer waters: It has an imaginary wavenumber of 118i cm⁻¹, which was counted as real, so it may not be a minimum."]}, "run_times": ["a search by a learned potential (OrbMol-v2, with a cheap continuum), with single points by B3LYP-D4 in C-PCM water in PySCF, 3 runs (3 to 19 atoms): 18 to 114 s each on 8 vCPUs (AMD EPYC, Intel Xeon).", "relaxation of the likeliest forms by B3LYP-D4 in C-PCM water, in PySCF (19 atoms): 481 s on 8 vCPUs (AMD EPYC).", "a search by a learned potential (OrbMol-v2, with a cheap continuum), with single points and forces by B3LYP-D4 in C-PCM water in PySCF, 2 runs (19 to 24 atoms): 189 to 619 s each on 8 vCPUs (AMD EPYC).", "relaxation of the likeliest forms by B3LYP-D4 in C-PCM water, in PySCF, 2 runs (3 to 8 atoms): 17 to 31 s each on 4 vCPUs (AMD EPYC).", "vibrations by B3LYP-D4 in C-PCM water, in PySCF, 2 runs (3 to 8 atoms): 5 to 77 s each on 4 vCPUs (AMD EPYC).", "def2-TZVPD single points in PySCF, in four functionals in SMD water, and in ωB97M-V also in C-PCM and a vacuum, 9 runs (3 to 24 atoms): 11 to 1,344 s each on 4 vCPUs (AMD EPYC, Intel Xeon).", "vibrations by B3LYP-D4 in C-PCM water, in PySCF, 2 runs (19 to 24 atoms): 258 to 1,238 s each on 16 vCPUs (AMD EPYC, Intel Xeon).", "a search of outer waters by a learned potential (OrbMol-v2, with a cheap continuum), 7 runs (44 to 60 atoms): 633 to 1,417 s each on 32 vCPUs (AMD EPYC, Intel Xeon).", "relaxation with outer waters by B3LYP-D4 in C-PCM water, in PySCF, 6 runs (44 to 55 atoms): 279 to 1,260 s each on 16 vCPUs (AMD EPYC, Intel Xeon).", "vibrations with outer waters by B3LYP-D4 in C-PCM water, in PySCF, 16 runs (44 to 60 atoms): 1,259 to 2,781 s each on 32 vCPUs (AMD EPYC, Intel Xeon).", "def2-TZVPD single points in PySCF, in three functionals in SMD water, 6 runs (44 to 55 atoms): 556 to 1,486 s each on 16 vCPUs (AMD EPYC, Intel Xeon).", "relaxation of the likeliest forms by B3LYP-D4 in C-PCM water, in PySCF (24 atoms): 845 s on 16 vCPUs (AMD EPYC).", "relaxation with outer waters by B3LYP-D4 in C-PCM water, in PySCF (60 atoms): 1,437 s on 32 vCPUs (Intel Xeon).", "def2-TZVPD single points in PySCF, in three functionals in SMD water (60 atoms): 1,279 s on 32 vCPUs (Intel Xeon)."]}